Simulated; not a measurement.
{"formula": "TbB2", "space_group": "P6/mmm", "property": "relaxed structure and ground state", "method": {"name": "BEEF-vdW", "program": "VASP 6.6.1", "in_general": "The crystal is relaxed with density functional theory in VASP, a plane-wave PAW code, using BEEF-vdW, a nonlocal van der Waals functional that was trained on molecules, solids and surfaces, with spin. DFT starts from a learned potential's guess (PET-MAD or PET-OMat) where that lies near the starting structure, and from the starting structure too where the guess goes far. A few collinear magnetic orders are tried wherever a moment survives, and the relaxation keeps the starting symmetry unless such an order lowers it. All this is at 0 K, for perfectly ordered crystals, without zero-point energy, spin–orbit coupling or a Hubbard U. VASP gives the energies, forces and stresses, and our own optimiser moves the atoms and the cell, with the stress corrected for the finite cutoff.", "caveats": ["Holding 4f in the core can leave false steps in formation energy against La and Lu, which keep it in the valence. We haven't measured them in BEEF-vdW. A frozen 4f shell overstates the lanthanides' contraction. In our r²SCAN tests against measured cells, insulators' volumes were typically 2% too large with Pr or Nd and 1 to 2% too small with Dy to Tm, against 0.5% too large with Y, La or Lu.", "Our PAW files hold the 4f electrons of Tb in the core, as those of a trivalent ion, so its 4f moments and levels are left out unless a method treats that shell by name."]}, "notes": ["Tb is calculated as trivalent, with its 4f electrons held in the core, so their moment and levels are left out.", "Holding 4f in the core can leave false steps in formation energy against La and Lu, which keep it in the valence. We haven't measured them in BEEF-vdW. A frozen 4f shell overstates the lanthanides' contraction. In our r²SCAN tests against measured cells, insulators' volumes were typically 2% too large with Pr or Nd and 1 to 2% too small with Dy to Tm, against 0.5% too large with Y, La or Lu."], "values": {"volume_Å3_per_atom": 12.29, "density_g_per_cm3": 8.13, "formation_energy_eV_per_atom": -0.547, "band_gap_eV": 0.0, "magnetic_order_without_4f_moments": "none"}, "structure": {"cell": {"a": 3.301, "c": 3.906}, "sites": [["Tb", "1a", 0, 0, 0], ["B", "2d", "1/3", "2/3", 0.5]], "relaxed_in": "BEEF-vdW", "starting_structure": "a measured one from the Crystallography Open Database", "before_relaxation": {"space_group": "P6/mmm", "cell": {"a": 3.296, "c": 3.889}, "sites": [["Tb", "1a", 0, 0, 0], ["B", "2d", "1/3", "2/3", 0.5]]}}, "measured": ["Measured at an unlisted temperature: a = 3.296 Å and c = 3.889 Å (High Temperatures-High Pressures 22, 453, 1990; COD 1510844). The relaxed volume is 0.7% larger."], "notes_on_the_results": {"notes": ["Relaxed TbB₂: space group P6/mmm, 3 atoms in the primitive cell, 12.29 Å³ per atom, 8.13 g/cm³", "Neighbours: Tb has 12 B at 2.73 Å and 6 Tb at 3.30 Å. B has 3 B at 1.91 Å and 6 Tb at 2.73 Å.", "Formation energy: −0.547 eV per atom, from hcp Tb (space group P6_3/mmc) and α-rhombohedral B (space group R-3m).", "Magnetism: no moments. No lower state came from starting with parallel spins. Tb's 4f moment is left out, since its 4f electrons are held in the core.", "Band gap (BEEF-vdW): none, so it is a metal. The density of states at the Fermi level, averaged over about 0.1 eV, is 0.35 per eV per atom."]}, "run_times": {"this_calculation": ["VASP, BEEF-vdW single point, 3 runs (3 atoms, light settings): from 9 s (800 k-points) to 14 s (800 k-points, spin-polarised) on 16 vCPUs, summing to 33 s.", "The learned potential PET-OMat, finite-difference Hessian to precondition DFT's relaxation, 2 runs (3 atoms): 10 to 11 s each on 4 vCPUs (AMD EPYC).", "VASP, BEEF-vdW relaxation, 2 runs (3 atoms, 3 steps): 31 s (648 k-points) and 41 s (3,584 k-points) on 16 vCPUs.", "VASP, BEEF-vdW single point with band energies (3 atoms, 1,440 k-points, bands at 248 k-points): 19 s on 16 vCPUs (Intel Xeon).", "Together these used 34 vCPU-minutes."]}}